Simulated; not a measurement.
{"material": "amorphous Al₀.₈Ga₀.₂O₁.₅ on monolayer MoSe₂", "family": "amorphous insulators on monolayer channels", "design": {"channel": "MoSe2", "host": "Al", "guest": "Ga", "share": 0.2, "nitrogen": 0}, "what": "one cell of amorphous Al₀.₈Ga₀.₂O₁.₅", "formula": "Al40Ga10O75", "method": "Quenched from the melt with the learned potential PET-MAD, which also gave the vibrations, and relaxed with its cell in r²SCAN (our DFT code). The gap with vibrations is from one snapshot, so its difference from the gap at rest is noisy. A gap is at Γ. It passes over one filled level for every 20 anions, and up to as many empty ones that are spread over fewer than ten atoms. Our DFT code is version 0.2.0, and VASP is version 6.6.1, in our patched build r10. PET-MAD gives forces in two ways, as the gradient of its energy and by a quicker direct prediction, which needn't agree with it. This cell was quenched with the gradient, and the glasses in the method's own check against measurements with the direct forces. The optical permittivity is from r²SCAN in VASP.", "check_against_measurements": {"summary": "This method failed its check, against 20 barriers for holes by photoemission on MoS₂ and WS₂ of one or more layers. A change of insulator was 1.31 eV off (root mean square), where 0.5 was allowed and predicting no change gives 1.28. The values were 1.0 eV off, and the worst, one each of TiO₂ and ZnO, 2.5 eV. Three changes of channel on silica were 0.95 eV off, against 0.57. Six conduction edges by internal photoemission were from 0.4 eV too low to 1.4 eV too high. These figures are from before hydrogen was tethered to the anions in the melt. The channel's gap, which the barrier for electrons subtracts, is unchecked, as are the density, the permittivity and the bonds.", "properties": {}}, "caveats": ["By our own rule, a cell is partly crystallised if its cations' strongest Bragg peak is over half a perfect crystal's. Glassy ones have 0.15 to 0.4 of it, and some lie between.", "The hybrid's gaps of these glasses can miss those of real films by about 2 eV either way. Silica's is 9.9 eV against a measured 8.9 (Afanas'ev and Stesmans, 2000)."], "quench_ps": 14.4, "partly_crystallised": false, "density_g_cm3": 3.374, "optical_permittivity_zz": 2.802, "gap_ev": {"r2scan": 3.648, "hse06": 4.798, "dielectric_dependent_pbe0": 6.632, "dielectric_dependent_pbe0_with_vibrations": 6.411}, "cations": {"Al": {"anions_around": 4.475, "median_bond_angstrom": 1.788}, "Ga": {"anions_around": 4.6, "median_bond_angstrom": 1.901}}, "largest_force_left_ev_angstrom": 0.021, "structure_from_learned_potential": {"lattice_angstrom": [[11.434, 0.0, 0.0], [0.0, 11.434, 0.0], [0.0, 0.0, 11.434]], "sites_fractional": [["O", 0.8211, 0.7901, 0.3747], ["O", 0.2093, 0.4307, 0.0447], ["O", 0.1476, 0.3657, 0.2756], ["O", 0.4819, 0.0673, 0.7264], ["Al", 0.9731, 0.8743, 0.8209], ["O", 0.2501, 0.8513, 0.0665], ["Al", 0.437, 0.2068, 0.1079], ["O", 0.1633, 0.1584, 0.3908], ["Al", 0.6253, 0.8264, 0.921], ["O", 0.3188, 0.8133, 0.8037], ["O", 0.1369, 0.3224, 0.6131], ["O", 0.0841, 0.0076, 0.212], ["Al", 0.6269, 0.5454, 0.8467], ["O", 0.7483, 0.5, 0.4508], ["Al", 0.8164, 0.7718, 0.5216], ["O", 0.8386, 0.2915, 0.8837], ["Al", 0.6412, 0.5229, 0.3359], ["Al", 0.0653, 0.6107, 0.8731], ["Al", 0.3718, 0.6447, 0.3086], ["Al", 0.4056, 0.0956, 0.584], ["Ga", 0.8108, 0.0567, 0.8902], ["Ga", 0.0875, 0.3725, 0.9683], ["Al", 0.2357, 0.24, 0.2765], ["Al", 0.129, 0.1719, 0.5517], ["O", 0.182, 0.2695, 0.8637], ["Al", 0.4675, 0.3758, 0.2877], ["Ga", 0.195, 0.9273, 0.9242], ["O", 0.0356, 0.7766, 0.2327], ["Al", 0.1689, 0.5198, 0.2833], ["O", 0.9721, 0.1615, 0.5679], ["O", 0.4354, 0.2068, 0.9538], ["Al", 0.2475, 0.2931, 0.7172], ["O", 0.3392, 0.9368, 0.5942], ["O", 0.8842, 0.113, 0.0224], ["Ga", 0.5368, 0.2006, 0.8339], ["O", 0.1503, 0.768, 0.5865], ["Al", 0.842, 0.3712, 0.4754], ["Al", 0.3917, 0.783, 0.0588], ["O", 0.6706, 0.7276, 0.5695], ["O", 0.5259, 0.2017, 0.5556], ["O", 0.4084, 0.7594, 0.431], ["O", 0.125, 0.0028, 0.5511], ["Al", 0.9177, 0.8739, 0.2996], ["Al", 0.6308, 0.0035, 0.7164], ["O", 0.37, 0.2763, 0.331], ["O", 0.7395, 0.5215, 0.7435], ["O", 0.2414, 0.5902, 0.4059], ["O", 0.9915, 0.7186, 0.7903], ["O", 0.1177, 0.0569, 0.9919], ["O", 0.213, 0.5848, 0.8504], ["O", 0.117, 0.9164, 0.7817], ["Al", 0.6666, 0.1451, 0.5078], ["Ga", 0.1665, 0.8682, 0.201], ["O", 0.7272, 0.282, 0.5397], ["O", 0.5681, 0.4833, 0.5858], ["O", 0.5953, 0.3288, 0.7664], ["O", 0.273, 0.1619, 0.6319], ["O", 0.8703, 0.9335, 0.1672], ["O", 0.4432, 0.7504, 0.2001], ["Ga", 0.9507, 0.006, 0.5745], ["O", 0.6697, 0.1276, 0.3546], ["Al", 0.9878, 0.381, 0.2696], ["Al", 0.5417, 0.0436, 0.3156], ["Ga", 0.5702, 0.7729, 0.4553], ["O", 0.3412, 0.6196, 0.6465], ["Al", 0.2221, 0.6336, 0.5545], ["O", 0.6695, 0.1005, 0.8317], ["O", 0.3683, 0.655, 0.9822], ["Al", 0.0388, 0.4298, 0.5743], ["O", 0.7278, 0.2789, 0.1203], ["O", 0.9728, 0.8811, 0.9791], ["O", 0.2639, 0.604, 0.1927], ["O", 0.0185, 0.5362, 0.2362], ["O", 0.9955, 0.4713, 0.8673], ["O", 0.5811, 0.8725, 0.7772], ["O", 0.3138, 0.0286, 0.8892], ["Ga", 0.8587, 0.4107, 0.7846], ["O", 0.865, 0.6767, 0.0702], ["Al", 0.7267, 0.5695, 0.5917], ["Al", 0.9924, 0.0125, 0.0792], ["Al", 0.1102, 0.0145, 0.377], ["Al", 0.8301, 0.8349, 0.0572], ["O", 0.0947, 0.6457, 0.0232], ["O", 0.6223, 0.6764, 0.3394], ["O", 0.6182, 0.3607, 0.3196], ["Al", 0.5941, 0.3313, 0.6138], ["Al", 0.2416, 0.5769, 0.0292], ["O", 0.8543, 0.3053, 0.3204], ["Al", 0.999, 0.6543, 0.1421], ["O", 0.99, 0.4149, 0.4312], ["O", 0.6828, 0.5291, 0.182], ["Al", 0.3495, 0.9033, 0.4435], ["O", 0.51, 0.0982, 0.1813], ["O", 0.8718, 0.6412, 0.5826], ["O", 0.2275, 0.9055, 0.349], ["Al", 0.5937, 0.781, 0.2318], ["Al", 0.1988, 0.901, 0.6498], ["O", 0.6733, 0.4776, 0.9766], ["Al", 0.0064, 0.7023, 0.6327], ["O", 0.8892, 0.9923, 0.7682], ["O", 0.9782, 0.333, 0.0974], ["Ga", 0.4283, 0.9308, 0.827], ["O", 0.6675, 0.6799, 0.9158], ["O", 0.4343, 0.034, 0.4302], ["Ga", 0.2491, 0.1594, 0.967], ["O", 0.4911, 0.3532, 0.1333], ["Al", 0.7175, 0.6213, 0.0569], ["O", 0.4843, 0.5741, 0.801], ["O", 0.9636, 0.9765, 0.4026], ["O", 0.6792, 0.7735, 0.1092], ["Al", 0.8568, 0.2646, 0.0307], ["O", 0.4882, 0.8703, 0.9788], ["O", 0.9246, 0.8481, 0.6041], ["Al", 0.4389, 0.5037, 0.6706], ["Al", 0.7191, 0.252, 0.2755], ["O", 0.8989, 0.4019, 0.6297], ["O", 0.4684, 0.5232, 0.3256], ["O", 0.6957, 0.016, 0.5811], ["Al", 0.3449, 0.6581, 0.8167], ["O", 0.3696, 0.3745, 0.6962], ["O", 0.2809, 0.1928, 0.1286], ["O", 0.0927, 0.5668, 0.6105], ["O", 0.5873, 0.8957, 0.3341], ["O", 0.7515, 0.909, 0.9466], ["Al", 0.6339, 0.4027, 0.1023]]}, "structure_after_r2scan": {"lattice_angstrom": [[11.181, 0.011, 0.246], [0.011, 11.764, 0.171], [0.246, 0.171, 11.144]], "sites_fractional": [["O", 0.7798, 0.8274, 0.4159], ["O", 0.2214, 0.4338, 0.0396], ["O", 0.1559, 0.3675, 0.2777], ["O", 0.4897, 0.0565, 0.7283], ["Al", 0.9402, 0.8709, 0.8181], ["O", 0.2368, 0.8536, 0.0718], ["Al", 0.4356, 0.2158, 0.1086], ["O", 0.1629, 0.1517, 0.3933], ["Al", 0.636, 0.817, 0.9146], ["O", 0.3232, 0.8062, 0.7772], ["O", 0.1429, 0.3205, 0.6119], ["O", 0.068, 0.001, 0.2246], ["Al", 0.6208, 0.5409, 0.844], ["O", 0.7566, 0.5061, 0.4381], ["Al", 0.7996, 0.782, 0.5624], ["O", 0.8528, 0.2803, 0.8829], ["Al", 0.6422, 0.5284, 0.3288], ["Al", 0.0589, 0.6078, 0.882], ["Al", 0.3736, 0.6487, 0.308], ["Al", 0.4082, 0.0852, 0.5805], ["Ga", 0.8367, 0.1218, 0.8659], ["Ga", 0.1038, 0.3724, 0.964], ["Al", 0.2372, 0.2398, 0.2811], ["Al", 0.1275, 0.1691, 0.5573], ["O", 0.1946, 0.27, 0.8606], ["Al", 0.4659, 0.3844, 0.2835], ["Ga", 0.1604, 0.9329, 0.9348], ["O", 0.0158, 0.7747, 0.2526], ["Al", 0.1714, 0.5176, 0.2882], ["O", 0.9683, 0.1685, 0.5656], ["O", 0.4271, 0.1976, 0.9515], ["Al", 0.2602, 0.2888, 0.7074], ["O", 0.3361, 0.9389, 0.5903], ["O", 0.876, 0.1143, 0.0304], ["Ga", 0.5408, 0.1851, 0.8345], ["O", 0.1414, 0.7651, 0.5897], ["Al", 0.8437, 0.3749, 0.4763], ["Al", 0.3796, 0.7877, 0.0499], ["O", 0.6538, 0.7134, 0.5764], ["O", 0.5278, 0.191, 0.5548], ["O", 0.4226, 0.7626, 0.4237], ["O", 0.1164, 0.0024, 0.566], ["Al", 0.8947, 0.8813, 0.317], ["Al", 0.6458, 0.0015, 0.7271], ["O", 0.3737, 0.2791, 0.3302], ["O", 0.7372, 0.5223, 0.7373], ["O", 0.2394, 0.5941, 0.4068], ["O", 0.9769, 0.7084, 0.8036], ["O", 0.1087, 0.0718, 0.9992], ["O", 0.2091, 0.5829, 0.8474], ["O", 0.1029, 0.8969, 0.7898], ["Al", 0.6776, 0.1497, 0.5109], ["Ga", 0.1528, 0.8657, 0.2143], ["O", 0.721, 0.289, 0.5326], ["O", 0.5735, 0.4796, 0.5786], ["O", 0.6041, 0.31, 0.7644], ["O", 0.2767, 0.1583, 0.631], ["O", 0.8517, 0.9273, 0.1738], ["O", 0.4361, 0.7506, 0.19], ["Ga", 0.9337, 0.0177, 0.5944], ["O", 0.6803, 0.1295, 0.3544], ["Al", 0.9949, 0.3815, 0.268], ["Al", 0.5549, 0.0483, 0.3053], ["Ga", 0.6006, 0.7799, 0.4355], ["O", 0.3391, 0.6145, 0.6393], ["Al", 0.215, 0.6352, 0.5561], ["O", 0.6764, 0.0893, 0.8493], ["O", 0.3635, 0.6648, 0.9722], ["Al", 0.042, 0.4268, 0.578], ["O", 0.7334, 0.2856, 0.1229], ["O", 0.9873, 0.8878, 0.994], ["O", 0.2684, 0.5994, 0.1912], ["O", 0.0204, 0.5339, 0.2382], ["O", 0.9907, 0.4687, 0.8771], ["O", 0.5959, 0.8674, 0.7684], ["O", 0.3005, 0.0131, 0.8858], ["Ga", 0.8521, 0.4167, 0.7924], ["O", 0.8653, 0.679, 0.0767], ["Al", 0.7231, 0.5675, 0.582], ["Al", 0.9816, 0.0156, 0.0903], ["Al", 0.1044, 0.0108, 0.3925], ["Al", 0.8382, 0.8336, 0.0528], ["O", 0.0951, 0.6462, 0.0301], ["O", 0.6332, 0.6817, 0.3142], ["O", 0.6179, 0.3686, 0.3161], ["Al", 0.5732, 0.3267, 0.6118], ["Al", 0.243, 0.5781, 0.0284], ["O", 0.8596, 0.3097, 0.321], ["Al", 0.9967, 0.6574, 0.1547], ["O", 0.9961, 0.4168, 0.4326], ["O", 0.6799, 0.5296, 0.1683], ["Al", 0.3587, 0.9003, 0.4386], ["O", 0.5239, 0.1161, 0.1747], ["O", 0.8698, 0.6502, 0.5781], ["O", 0.2252, 0.9049, 0.356], ["Al", 0.585, 0.7875, 0.2106], ["Al", 0.1966, 0.8912, 0.6588], ["O", 0.6941, 0.467, 0.9604], ["Al", 0.0002, 0.6959, 0.6453], ["O", 0.9113, 0.0228, 0.7716], ["O", 0.9908, 0.3299, 0.0996], ["Ga", 0.4238, 0.9209, 0.8191], ["O", 0.6477, 0.6675, 0.9155], ["O", 0.4442, 0.0302, 0.4246], ["Ga", 0.2543, 0.1498, 0.9655], ["O", 0.4914, 0.3595, 0.1235], ["Al", 0.7217, 0.6236, 0.0475], ["O", 0.4756, 0.5584, 0.7982], ["O", 0.9536, 0.9691, 0.4235], ["O", 0.6774, 0.7843, 0.0841], ["Al", 0.8684, 0.2626, 0.0418], ["O", 0.489, 0.8691, 0.9697], ["O", 0.9041, 0.8523, 0.6482], ["Al", 0.4387, 0.5042, 0.6594], ["Al", 0.7208, 0.2606, 0.2817], ["O", 0.8964, 0.3992, 0.6343], ["O", 0.4702, 0.5276, 0.3242], ["O", 0.7276, 0.032, 0.5938], ["Al", 0.3426, 0.6575, 0.8072], ["O", 0.3908, 0.3641, 0.6675], ["O", 0.2783, 0.1915, 0.1327], ["O", 0.0869, 0.5626, 0.6175], ["O", 0.5885, 0.9015, 0.3054], ["O", 0.7918, 0.8589, 0.9026], ["Al", 0.6405, 0.4036, 0.0947]]}, "run_times": ["r²SCAN and HSE06 on the channel in our DFT code, 2 runs (3 to 12 atoms): 10 to 58 s each on 16 vCPUs (AMD EPYC).", "melt and quench of the film with PET-MAD, 16 runs (162 atoms): 1,390 to 3,641 s each on 4 vCPUs (AMD EPYC, Intel Xeon).", "relaxation of the sheet on the film with PET-MAD and D3, 16 runs (198 atoms): 428 to 922 s each on 4 vCPUs (AMD EPYC, Intel Xeon).", "r²SCAN+rVV10 relaxation of the stack in our DFT code, 16 runs (198 atoms): 62 to 133 s each on 16 vCPUs (AMD EPYC).", "melt, quench and vibrations of the glass with PET-MAD, on its energy's gradient, 6 runs (125 atoms): 4,374 to 4,922 s each on 4 vCPUs (AMD EPYC).", "r²SCAN relaxation of the glass in our DFT code, 6 runs (125 atoms): 120 to 239 s each on 16 vCPUs (AMD EPYC, Intel Xeon).", "levels of the glass in our DFT code, once with HSE06 and twice with dielectric-dependent PBE0, 6 runs (125 atoms): 197 to 391 s each on 16 vCPUs (AMD EPYC, Intel Xeon)."]}